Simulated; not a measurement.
{"formula": "FePd3", "space_group": "Pm-3m", "property": "relaxed structure and ground state", "method": {"name": "LAK", "program": "VASP 6.6.1", "in_general": "The crystal is relaxed with density functional theory in VASP, a plane-wave PAW code, using LAK, a meta-GGA functional, with spin. DFT starts from a learned potential's guess (PET-MAD or PET-OMat) where that lies near the starting structure, and from the starting structure too where the guess goes far. A few collinear magnetic orders are tried wherever a moment survives, and the relaxation keeps the starting symmetry unless such an order lowers it. All this is at 0 K, for perfectly ordered crystals, without zero-point energy, spin–orbit coupling, a Hubbard U or long-range dispersion forces. VASP gives the energies, forces and stresses, and our own optimiser moves the atoms and the cell, with the stress corrected for the finite cutoff."}, "structure": {"cell": {"a": 3.953}, "sites": [["Fe", "1a", 0, 0, 0], ["Pd", "3c", 0, 0.5, 0.5]], "relaxed_in": "LAK", "starting_structure": "a calculated one from the Materials Project", "before_relaxation": {"space_group": "Pm-3m", "cell": {"a": 3.865}, "sites": [["Fe", "1a", 0, 0, 0], ["Pd", "3c", 0, 0.5, 0.5]]}}, "values": {"volume_Å3_per_atom": 15.44, "density_g_per_cm3": 10.09, "formation_energy_eV_per_atom": -0.123, "band_gap_eV": 0.0, "magnetic_order": "ferromagnetic", "net_spin_moment_μB_per_formula_unit": 4.39, "largest_atomic_spin_moment_μB": 3.66}, "notes_on_the_results": {"notes": ["Relaxed FePd₃: space group Pm-3m, 4 atoms in the primitive cell, 15.44 Å³ per atom, 10.09 g/cm³", "Neighbours: Fe has 12 Pd at 2.80 Å [cuboctahedron]. Pd has 4 Fe at 2.80 Å and 8 Pd at 2.80 Å [cuboctahedron]. The shortest Fe–Fe distance is 3.95 Å.", "Formation energy: −0.123 eV per atom, from ferromagnetic bcc Fe (space group Im-3m) and fcc Pd (space group Fm-3m, ferromagnetic in LAK, unlike the real metal).", "Magnetism: ferromagnetic, with a net moment of 4.39 μB per formula unit (μ₀M = 0.829 T). The moments within atomic spheres, whose radii are about 0.4 of each atom's shortest bond and so grow with it, are Fe 3.66, Pd 0.37 μB.", "This is the lowest state found from seven collinear starts. On the structure relaxed from parallel spins, rougher runs with fewer k-points give the states these energies in meV per Fe, by the share of Fe–Fe pairs that are opposed: parallel, 0; 1/6 at 3.95 Å, +100; 1/3 at 3.95 Å, +125; 2/3 at 3.95 Å, +157; all at 3.95 Å, +208. With each relaxed and with the full k-points, the best other state of short period lies 143 meV per Fe higher. An order that turns over less often, as with two layers up and two down, or unevenly, as with one spin in four, lies closer to parallel spins, at +100 meV per Fe in the rougher runs, but isn't counted as the best other state. The list leaves out the state without moments, which lies at +3303.", "Band gap (LAK): none, so it is a metal. The density of states at the Fermi level, averaged over about 0.1 eV, is 0.40 per eV per atom. Its spin polarisation is 44%, in favour of the minority spin."]}, "run_times": {"this_calculation": ["VASP, LAK single point, 9 runs (light settings): from 63 s (4 atoms, 5×5×5 k-mesh, spin-polarised) to 6.8 min (8 atoms, 6×6×6 k-mesh, spin-polarised) on 4 vCPUs, summing to 32 min.", "VASP, LAK single point, 2 runs (spin-polarised): 5.6 min (8 atoms, 384 k-points) and 12 min (16 atoms, 128 k-points, light settings) on 16 vCPUs (AMD EPYC).", "The learned potential PET-OMat, finite-difference Hessian to precondition DFT's relaxation, 3 runs: from 9 s (8 atoms) to 11 s (4 atoms) on 4 vCPUs (AMD EPYC), summing to 31 s.", "VASP, LAK relaxation (4 atoms, 500 k-points, spin-polarised, 4 steps): 11 min on 4 vCPUs (Intel Xeon).", "VASP, LAK relaxation, 2 runs (spin-polarised, 3 steps): 5.9 min (4 atoms, 2,048 k-points) and 9.4 min (8 atoms, 192 k-points) on 16 vCPUs (AMD EPYC).", "VASP, LAK single point with band energies (4 atoms, 2,048 k-points, bands at 100 k-points, spin-polarised): 7.3 min on 16 vCPUs (AMD EPYC).", "Together these used 14 vCPU-hours."]}}